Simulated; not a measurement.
{"step": "AlH(CH3)Br* → AlHBr* + CH3*", "face": "Al₃Sc(111)", "about": "Part of a network of reactions for the thermal atomic layer deposition of Al3Sc on itself. The slab was cut from the crystal at rev-vdW-DF2's lattice (a = 4.094 Å), and is 7.3 Å thick, with its lowest 50% of atoms held and Al and Sc outermost. In rev-vdW-DF2 it had the lowest surface energy of 9 endings of 5 low-index faces that aren't polar, each in its smallest cell, at chemical potentials midway between those of the film's equilibria with its two neighbouring solids. In rev-vdW-DF2's tests of this slab with Cl, CO and an adatom, a finer k-mesh than the energies' moved an energy of adsorption by up to 0.03 eV (2.3%), a wider cell (where the site was the same) by 0.04 eV (2.8%), and more held layers by 0.11 eV (7.6%), where the percentages are of those energies' mean size.", "method": "Plane-wave PAW DFT in our DFT code. rev-vdW-DF2 made the structures and vibrations, from starts that learned potentials proposed, and r²SCAN+rVV10, optB88-vdW and RPBE are single points on those structures. optB88-vdW is close kin to rev-vdW-DF2, so their agreement shows little, and RPBE has no dispersion, so it binds large fragments too weakly. A star marks what is adsorbed. Each fragment is alone in its cell on a clean face, where a film that grows is crowded and rough. Energies are electronic, with no zero-point energy unless they say so. The slab is Al48Sc16, with its lowest 32 atoms held, in a cell of 1.16 nm² by 25 Å, with a dipole correction. Its k-mesh is 2×2 shifted for structures and 3×3 shifted for energies, which are extrapolated from a Gaussian smearing of 0.2 eV. Each energy had a search for lower electronic states. rev-vdW-DF2's also tested for a magnet, and the other methods have spin only where it found one. Wavenumbers are with the slab held still, so by the reduced mass the stretch of a bond to one of its atoms is too low, by up to about half where that atom is much the lighter. Reactants and products are each at their lowest found, and apart, from runs that aren't among those timed here. Free molecules and solids were relaxed in rev-vdW-DF2 too, in cells and meshes of their own, and each method has one cutoff for them and the slab. Atoms count as bonded within 1.22 times the sum of their covalent radii plus 0.1 Å, and hollows of different stacking aren't told apart.", "search": "The learned potential PET-MAD began 18 scans and 40 guesses with the bonds half made, and refined the lowest, which it also tried at 24 other places. Another learned potential climbed from 32 copies of the lowest tops. DFT tried 4 of the lowest paths, and a lower one may exist. Moves between sites and conformers are taken to be faster than the step. One calculator jumped between all these structures, which is the likely cause of any warning on its trajectory's energy.", "known_errors": ["Against 15 barriers of small molecules on Ru, Rh, Ir and NiAl, derived from measurements (three are those of functionals that match molecular beams, one of them RPBE), the mean absolute error was 0.41 eV (46% of the mean size) in rev-vdW-DF2, 0.50 (55%) in r²SCAN+rVV10, 0.35 (39%) in optB88-vdW and 0.16 (18%) in RPBE. On average rev-vdW-DF2 put the 7 from the gas 0.56 eV (77%) too low, the 5 splittings on the surface 0.29 eV (31%) too low and the 3 recombinations 0.28 eV (22%) too high. In rev-vdW-DF2, 29 differences between them of over 0.2 eV (0.87 on average) were 58% off, and 86% had the right sign. So rev-vdW-DF2 missed our pass mark (0.2 eV and 25%, with differences under 50% off and 85% right in sign). RPBE met it. Trends between faces are barely tested. No measured case had a halogen, a precursor or a large ligand, or was on Mo or a silicide.", "In all 26 whole reactions that were checked against tabulated enthalpies (of metal halides, carbonyls and RuO₄), all four methods put the way from the gaseous precursor to the film too far uphill, by a mean 1.6 to 1.9 eV a molecule (47% to 57% of the mean size). Their spread doesn't show this error, and how it's shared among the steps is unknown.", "A random 162 steps were searched again on PET-MAD alone, about three times as hard and from another seed. In rev-vdW-DF2 its top was over 0.1 eV lower (about 14% of a typical barrier) in 24, and that much higher in 11. Only 10 of the lower ones were converged saddles that lead to the products, and those were at most 0.5 eV lower.", "As a test of the program alone, VASP made r²SCAN+rVV10 single points on the same structures for 1099 steps of smaller fragments without spin. Its barriers differed from our DFT code's by a mean 0.004 eV (0.6% of their mean size), and by at most 0.03."], "outcome": "The top is a saddle that was converged on DFT's forces, with a negative curvature along its mode. DFT relaxations from its two sides gave the structures before and after it. Those could stop at 0.05 eV/Å, so either may be a shelf and no true minimum.", "top_above_the_reactants_eV": {"rev-vdW-DF2": 0.78, "r²SCAN+rVV10": 0.84, "optB88-vdW": 0.77, "RPBE": 0.76, "range": "0.08 eV, 10% of their mean size (0.07 eV without RPBE)"}, "top_above_the_free_molecule_eV": {"rev-vdW-DF2": -1.01, "r²SCAN+rVV10": -1.12, "optB88-vdW": -1.01, "RPBE": -0.28, "range": "0.84 eV, 98% of their mean size (0.11 eV without RPBE)", "signs": "agree"}, "reaction_energy_eV": {"rev-vdW-DF2": 0.13, "r²SCAN+rVV10": 0.14, "optB88-vdW": 0.14, "RPBE": 0.17, "range": "0.04 eV, 28% of their mean size (0.01 eV without RPBE)", "signs": "agree"}, "rates": {"about": "By transition-state theory, at kT/h over the highest in free energy of the top and the two sides, with no tunnelling, diffusion or count of equivalent paths. Where two fragments meet, a constant is per site, and is to be multiplied by both coverages. The adsorbate's atoms vibrate harmonically on a rigid slab, with imaginary modes and those under 50 cm⁻¹ raised to that, which understates the entropy of what is loosely bound.", "°C": [200, 300, 400], "forward": {"rev-vdW-DF2_zero_point_change_to_the_top_eV": -0.01, "rev-vdW-DF2_prefactor_over_the_top_at_300_°C_per_s": "1.4e+12", "log10_rate_constant_per_s": {"rev-vdW-DF2": [3.9, 5.3, 6.4], "r²SCAN+rVV10": [3.3, 4.9, 6.0], "optB88-vdW": [4.0, 5.4, 6.4], "RPBE": [4.1, 5.5, 6.5], "range": [0.8, 0.6, 0.5], "range_without_RPBE": [0.7, 0.5, 0.4]}}, "backward": {"rev-vdW-DF2_zero_point_change_to_the_top_eV": -0.02, "rev-vdW-DF2_prefactor_over_the_top_at_300_°C_per_s": "7.9e+12", "log10_rate_constant_per_s": {"rev-vdW-DF2": [6.1, 7.3, 8.2], "r²SCAN+rVV10": [5.7, 7.0, 7.9], "optB88-vdW": [6.3, 7.5, 8.3], "RPBE": [6.7, 7.8, 8.6], "range": [1.0, 0.8, 0.7], "range_without_RPBE": [0.6, 0.5, 0.4]}}, "from_the_gas": {"about": "Of an ideal gas that is trapped at every collision, and then either leaves or takes this step, on 15 sites a nm².", "collisions_per_site_and_s_at_10_Pa": [7300.0, 6600.0, 6100.0], "log10_chance_per_collision": {"rev-vdW-DF2": [0.0, 0.0, 0.0], "r²SCAN+rVV10": [0.0, 0.0, 0.0], "optB88-vdW": [0.0, 0.0, 0.0], "RPBE": [-2.6, -3.0, -3.2], "range": [2.6, 3.0, 3.2], "range_without_RPBE": [0.0, 0.0, 0.0]}}}, "in_rev-vdW-DF2": {"apart": {"AlH(CH3)Br*": "Al to 2 Al and 1 Sc; Br to 1 Sc; H to 1 Al and 1 Sc", "AlHBr*": "Al to 2 Al and 1 Sc; H to 1 Sc", "CH3*": "C to 1 Al and 1 Sc; H to 1 Sc"}, "along_the_path": {"before": {"eV_against_the_top_on_the_structures_mesh": -0.75, "parting_Al1–C3_Å": 1.96, "bonded": "Al to 2 Al and 1 Sc; Br to 1 Al; H to 1 Sc"}, "top": {"eV_against_the_top_on_the_structures_mesh": 0.0, "parting_Al1–C3_Å": 2.65, "bonded": "Al to 2 Al and 1 Sc; C to 1 Al; H to 1 Sc"}, "after": {"eV_against_the_top_on_the_structures_mesh": -0.63, "parting_Al1–C3_Å": 4.34, "bonded": "Al to 2 Al and 1 Sc; C to 1 Al and 1 Sc; H to 1 Sc (×2)"}}, "at_the_top": {"bonds_to_the_slab_Å": {"Al1–Al(s)": [2.61, 2.88], "Al1–Sc(s)": [2.71], "C3–Al(s)": [2.09], "H7–Sc(s)": [2.07]}, "own_bonds_Å": {"Al1–Br2": 2.28, "C3–H4": 1.1, "C3–H5": 1.11, "C3–H6": 1.1, "Al1–H7": 1.67}, "bader_charge_e": -1.16, "bader_charges_e": {"Al1": 1.1, "Br2": -0.77, "C3": -0.72, "H4": 0.01, "H5": -0.05, "H6": -0.0, "H7": -0.73}, "work_function_eV": {"clean": 4.43, "with_it": 4.67}, "d_band_centre_of_the_bonded_atoms_when_clean_eV": 1.95, "largest_move_of_a_slab_atom_Å": 0.28, "wavenumbers_cm-1": "173i 29 33 84 107 128 170 200 385 436 464 592 597 1013 1203 1351 1403 1514 2833 2918 2984", "structure_Å": "Al1 0.00 0.00 2.01; Br2 -1.02 0.44 4.00; C3 2.31 1.27 2.34; H4 3.15 0.60 2.59; H5 1.54 1.09 3.13; H6 2.61 2.31 2.55; H7 0.80 -1.45 1.84; Sc(s) 0.55 -1.45 -0.21; Al(s) 2.04 1.07 0.27; Al(s) -0.88 1.13 -0.17"}}, "notes": ["No barrier was sought between the gas and its adsorbed state."], "run_times": ["a search for a fragment's poses with the learned potential PET-MAD (71 atoms): 536 s on 16 vCPUs (AMD EPYC).", "a search for a step's saddles with the learned potential PET-MAD (71 atoms): 1,005 s on 16 vCPUs (AMD EPYC).", "rev-vdW-DF2 search for a saddle and its ends in our DFT code, with the learned potential PET-MAD choosing the steps, 2 runs (71 atoms): 324 to 547 s each on 16 vCPUs (AMD EPYC).", "rev-vdW-DF2 relaxation of a slab in our DFT code (64 atoms): 17 s on 16 vCPUs (AMD EPYC).", "rev-vdW-DF2 single point on a slab in our DFT code, with a search for lower electronic states, 3 runs (64 to 71 atoms): 14 to 178 s each on 16 vCPUs (AMD EPYC).", "r²SCAN+rVV10 single point on a slab in our DFT code, with a search for lower electronic states, 2 runs (64 to 71 atoms): 59 to 136 s each on 16 vCPUs (AMD EPYC).", "optB88-vdW single point on a slab in our DFT code, with a search for lower electronic states, 2 runs (64 to 71 atoms): 23 to 31 s each on 16 vCPUs (AMD EPYC).", "RPBE single point on a slab in our DFT code, with a search for lower electronic states, 2 runs (64 to 71 atoms): 12 to 17 s each on 16 vCPUs (AMD EPYC).", "searches for saddles and their ends with a learned potential, and not DFT (71 atoms): 28 s on one shared H100.", "rev-vdW-DF2 force constants of an adsorbate by finite differences in our DFT code, 2 runs (71 atoms): 169 to 183 s each on 16 vCPUs (AMD EPYC)."]}